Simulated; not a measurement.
{"subject": "Diffusion of one Ir adatom at an A step (with a square microfacet) of Zr(0001)", "series": ["Adatoms at an A step (with a square microfacet) of Zr(0001), in which the adatom changes", "Ir adatoms at an A step (with a square microfacet) of metals' close-packed faces, in which the substrate's metal changes"], "substrate": "The cell has Zr₁₀₈ and one adatom, in 9.55 × 22.64 Å at 90°, and is 26.0 Å high. It was cut from the hcp crystal (a = 3.185 Å in PBEsol, and r²SCAN+rVV10's c/a of 1.589), with close-packed rows along x, and its lowest 54 atoms are held. The slab is the vicinal (1 0 -1 8) face, whose straight steps have no kinks and lie only four or five rows apart. The clean slab was relaxed in each semilocal method, also from one random shake, which found nothing lower by over 0.02 eV. No other reconstruction was tried, whatever the real face does.", "method": {"PBEsol": "Plane-wave PAW in the DFT code, with a cutoff of 420 eV (the middle of a smooth one), 3 × 2 k-points shifted off Γ, Gaussian smearing of 0.15 eV extrapolated to zero, and a dipole correction. Sites and saddles were run without spin, unless a test of each found a lower magnetic state. Each site and saddle is converged to 0.03 eV/Å on DFT's own forces, and each saddle's DFT curvature along its path is negative or nearly zero, unless a doubt says otherwise. Forces had an SCF tolerance of 1e-6 eV an atom, which is looser than the default. Each energy had the default, and the program's search for lower electronic states. In a magnetic slab that search keeps the order of the slab's moments.", "r²SCAN+rVV10": "Converged in the same way at its own lattice constant (+1.5%), with a cutoff of 570 eV. Its points began at PBEsol's, and it had no search of its own for other sites or paths.", "RPBE": "Converged in the same way at its own lattice constant (+2.4%), with a cutoff of 420 eV. PBEsol's points didn't give its barriers, so it had a search of its own, from those paths.", "search": "The learned potential PET-MAD-S v1.6.0 and then PET-OMAD-S v1.0.0, corrected to this case's 58 PBEsol points, proposed the structures. From 21 unlike places it found 6 sites and traced 6 paths between sites, and 1 exchange with one surface atom, of which DFT followed the lowest if it came within about 0.6 eV of the hops. Every energy here is DFT's, but which sites a saddle joins, and the stability of each point in other directions, rest on that corrected potential.", "left_out": "The energies have no zero-point or thermal part, and no spin–orbit coupling. The cell is neutral, and the surface has no defects but those named."}, "known_errors": ["Against 5 measured barriers along steps, r²SCAN+rVV10's median error is 35% (0.27 eV), and against 10 measured Ehrlich–Schwoebel barriers it is 0.15 eV (120% of their mean size), with 0.68 eV the worst. PBEsol's are 39% and 136%, and RPBE's 30% and 98%. Always guessing the median measured value would err by 18% and 0.05 eV (44%), so both miss our marks. It was noticed afterwards that one measured descent probably counts from a trap at the step's brink. Counted so, r²SCAN+rVV10's median error falls to 0.10 eV (85%), which still misses. Real steps have kinks, at which descent can be easier. On flat faces, mostly of metals, r²SCAN+rVV10's barriers have a median error of 26% against 87 measurements, which misses our mark of 20%.", "Against 26 measured adsorption energies of metal atoms, nearly all on metals, r²SCAN+rVV10's median error is 26% (0.53 eV; always guessing the measured median gives 15%), and it binds too strongly in 21. That misses our mark of 10%.", "A harder search from other starts, begun on another potential, was made for 7 random cases of this sort (1 slower one had not ended, and may do worse). It changed none of 27 barriers by over 0.03 eV, and 1 more had a value in only one of the searches. Rearranged structures are only met by chance, and it met one over 0.1 eV below the usual search's lowest in none of those cases.", "In 4 random cases at steps, one more layer with a finer k-mesh and more vacuum changed barriers by a mean of 0.02 eV (4% of their mean size) and at most 0.05 eV, and adsorption energies by a mean of 0.01 eV (1% or less of their mean size) and at most 0.01 eV. It changed one case's Ehrlich–Schwoebel barriers by more, from +0.09 to -0.06 eV by a hop, and from -0.07 to -0.16 by exchange. Wider terraces weren't tried. "], "meanings": "An adsorption energy is from the clean slab and the free atom, and is negative where the atom binds. The terrace's hop runs along the step, between the first and second rows behind the edge's own. A barrier for descending counts from the lowest site at the brink, or from the terrace's if the brink has none. An Ehrlich–Schwoebel barrier is the descent's saddle less that of the terrace's hop. In an exchange the adatom takes the place of an atom of the edge, and pushes it out to the step's foot. Exchange on the terrace and along the foot isn't covered, though on some (100) faces it is the terrace's easier move.", "doubts": ["Some of these results are doubtful; see the notes after them."], "energies_eV": {"barrier for hopping on the terrace": {"PBEsol": 0.493, "r²SCAN+rVV10": 0.462, "RPBE": 0.438}, "barrier for hopping along the step's foot": {"PBEsol": 0.672, "r²SCAN+rVV10": 0.797, "RPBE": 0.662}, "barrier for descending by exchange": {"RPBE": 0.36}, "Ehrlich–Schwoebel barrier, by exchange": {"RPBE": -0.075}, "energy at the step's foot, from the terrace": {"PBEsol": -0.838, "r²SCAN+rVV10": -1.0, "RPBE": -0.613}, "adsorption energy at the step's foot": {"PBEsol": -9.868, "r²SCAN+rVV10": -9.234, "RPBE": -8.302}}, "agreement_between_methods": ["The barrier for hopping along the step's foot spans 0.135 eV among these 3 methods, or 19% of their mean size.", "They disagree on the sign of the Ehrlich–Schwoebel barrier, by a hop.", "The adsorption energy at the step's foot spans 1.566 eV among these 3 methods, or 17% of their mean size.", "Of descent by a hop and descent by exchange, descent by exchange is lower in RPBE, while the two lie within 0.02 eV in PBEsol and r²SCAN+rVV10."], "rates_per_second": {"about": "At 25, 100, 250 and 400 °C, for crossing one copy of that saddle from the site that its barrier counts from, by transition-state theory with no tunnelling or recrossing. The prefactors haven't been checked against measurements, and an error of 0.1 eV in a barrier changes a rate 49-fold at 25 °C and 5.6-fold at 400 °C.", "hopping on the terrace": {"prefactor": "6.2e12, 7.8e12, 1.1e13, 1.4e13 (assumed to be kT/h, so these rates may be tenfold off or more)", "PBEsol": "2.9e4, 1.7e6, 1.9e8, 2.9e9", "r²SCAN+rVV10": "9.6e4, 4.5e6, 3.9e8, 4.9e9", "RPBE": "2.5e5, 9.4e6, 6.6e8, 7.4e9", "fastest_over_slowest": "8.5, 5.5, 3.4, 2.6"}, "hopping along the step's foot": {"prefactor": "6.2e12, 7.8e12, 1.1e13, 1.4e13 (assumed to be kT/h, so these rates may be tenfold off or more)", "PBEsol": "2.7e1, 6.5e3, 3.7e6, 1.3e8", "r²SCAN+rVV10": "2.1e-1, 1.3e2, 2.3e5, 1.5e7", "RPBE": "4.0e1, 8.9e3, 4.6e6, 1.6e8", "fastest_over_slowest": "1.9e2, 67, 20, 10"}, "descending by a hop": {"prefactor": "6.2e12, 7.8e12, 1.1e13, 1.4e13 (assumed to be kT/h, so these rates may be tenfold off or more)", "PBEsol": "5.2e8, 4.3e9, 5.2e10, 2.2e11", "r²SCAN+rVV10": "5.1e7, 6.7e8, 1.4e10, 7.8e10", "RPBE": "9.4e2, 1.1e5, 2.8e7, 6.3e8", "fastest_over_slowest": "5.6e5, 3.9e4, 1.9e3, 3.5e2"}, "descending by exchange": {"prefactor": "6.2e12, 7.8e12, 1.1e13, 1.4e13 (assumed to be kT/h, so these rates may be tenfold off or more)", "PBEsol": "5.2e8, 4.3e9, 5.2e10, 2.2e11", "r²SCAN+rVV10": "5.1e7, 6.7e8, 1.4e10, 7.8e10", "RPBE": "5.1e6, 1.1e8, 3.7e9, 2.8e10", "fastest_over_slowest": "1.0e2, 40, 14, 7.8"}}, "sites_and_saddles_in_PBEsol": {"terrace site": {"nearest_neighbours_A": "1 Zr at 2.50, 1 Zr at 2.51, 1 Zr at 2.53", "distance_beyond_the_edge's_row_A": -4.54, "height_over_the_edge's_row_A": 1.8, "most_displaced_atom_of_the_slab": "Zr, by 0.07 Å", "adatom's_Hirshfeld_moment_muB": 0.0, "change_in_the_work_function_eV": 0.0, "atoms_around_the_adatom_A": "Ir 0.00 0.00 0.00; Zr 1.60 -0.46 -1.87; Zr -1.60 -0.46 -1.87; Zr 0.00 2.23 -1.21; Zr 0.00 -3.14 -2.31; Zr 3.16 2.31 -1.19; Zr -3.16 2.31 -1.19"}, "saddle on the terrace": {"energy_over_the_terrace_site_eV": 0.493, "nearest_neighbours_A": "1 Zr at 2.46, 2 Zr at 2.57", "distance_beyond_the_edge's_row_A": -3.81, "height_over_the_edge's_row_A": 1.82, "most_displaced_atom_of_the_slab": "Zr, by 0.14 Å", "adatom's_Hirshfeld_moment_muB": 0.0, "change_in_the_work_function_eV": 0.01, "adatom's_rough_share_of_the_motion_along_the_path": 0.2, "atoms_around_the_adatom_A": "Ir 0.00 0.00 0.00; Zr 0.00 -1.15 -2.17; Zr 1.54 1.60 -1.29; Zr -1.54 1.60 -1.29; Zr 3.20 -1.20 -1.96; Zr -3.21 -1.20 -1.96"}, "site at the brink": {"energy_over_the_terrace_site_eV": 0.006, "nearest_neighbours_A": "1 Zr at 2.45, 2 Zr at 2.53", "distance_beyond_the_edge's_row_A": -1.46, "height_over_the_edge's_row_A": 1.72, "most_displaced_atom_of_the_slab": "Zr, by 0.26 Å", "adatom's_Hirshfeld_moment_muB": 0.0, "change_in_the_work_function_eV": 0.04, "atoms_around_the_adatom_A": "Ir 0.00 0.00 0.00; Zr 0.00 2.06 -1.33; Zr -1.56 -0.70 -1.87; Zr 1.57 -0.69 -1.86; Zr -3.19 1.79 -1.28; Zr 3.20 1.79 -1.28"}, "saddle of the descent by a hop": {"energy_over_the_terrace_site_eV": 0.247, "nearest_neighbours_A": "1 Zr at 2.49, 1 Zr at 2.58, 1 Zr at 2.69, 1 Zr at 2.73", "distance_beyond_the_edge's_row_A": -0.97, "height_over_the_edge's_row_A": 1.43, "most_displaced_atom_of_the_slab": "Zr, by 0.79 Å", "adatom's_Hirshfeld_moment_muB": 0.0, "change_in_the_work_function_eV": 0.04, "adatom's_rough_share_of_the_motion_along_the_path": 0.25, "atoms_around_the_adatom_A": "Ir 0.00 0.00 0.00; Zr -0.94 2.01 -1.14; Zr 1.07 -1.39 -1.90; Zr -1.96 -0.96 -1.58; Zr 2.24 1.18 -1.01; Zr 0.68 1.08 -3.63"}, "site at the step's foot": {"energy_over_the_terrace_site_eV": -0.838, "nearest_neighbours_A": "2 Zr at 2.55, 2 Zr at 2.63", "distance_beyond_the_edge's_row_A": 2.1, "height_over_the_edge's_row_A": -0.51, "most_displaced_atom_of_the_slab": "Zr, by 0.20 Å", "adatom's_Hirshfeld_moment_muB": 0.0, "change_in_the_work_function_eV": 0.07, "atoms_around_the_adatom_A": "Ir 0.00 0.00 0.00; Zr 1.66 0.39 -1.90; Zr -1.66 0.39 -1.90; Zr -1.63 -2.06 0.13; Zr 1.63 -2.06 0.13; Zr 0.00 2.91 -1.13; Zr 0.00 -2.22 -2.37"}, "saddle along the step's foot": {"energy_over_the_terrace_site_eV": -0.166, "nearest_neighbours_A": "1 Zr at 2.44, 1 Zr at 2.61, 1 Zr at 2.62", "distance_beyond_the_edge's_row_A": 3.37, "height_over_the_edge's_row_A": -0.76, "most_displaced_atom_of_the_slab": "Zr, by 0.52 Å", "adatom's_Hirshfeld_moment_muB": 0.0, "change_in_the_work_function_eV": 0.03, "adatom's_rough_share_of_the_motion_along_the_path": 0.44, "atoms_around_the_adatom_A": "Ir 0.00 0.00 0.00; Zr 0.01 -0.94 -2.26; Zr -1.58 1.69 -1.22; Zr 1.59 1.69 -1.21; Zr 0.01 -2.93 -0.06; Zr -3.10 -1.03 -1.75; Zr 3.11 -1.03 -1.75"}}, "clean_surface": {"work_function_eV": {"PBEsol": 3.89, "r²SCAN+rVV10": 3.81, "RPBE": 3.64}, "largest_Hirshfeld_moment_of_an_atom_muB": {"PBEsol": 0.0, "r²SCAN+rVV10": 1.02, "RPBE": 0.37}}, "free_atom": {"moment_muB": {"PBEsol": 3.0, "r²SCAN+rVV10": 3.0, "RPBE": 3.0}}, "notes_on_the_results": {"doubts": ["The search in RPBE ended with a site or path that DFT hadn't converged and that might change a barrier.", "For the terrace site, saddle on the terrace and site at the step's foot, the program warned in RPBE that it couldn't confirm the electronic state as the lowest.", "The clean slab is magnetic in r²SCAN+rVV10 (up to 1.02 μB on an atom) and RPBE (up to 0.37 μB on an atom), but not in PBEsol. That magnetism may be an error of the functional, which its values then carry."]}, "run_times": ["r²SCAN+rVV10 relaxation of a bulk metal in the DFT code (2 atoms): 15 s on 8 vCPUs (AMD EPYC).", "r²SCAN+rVV10 relaxation of a clean slab (108 atoms): 445 s on one H100.", "PBEsol relaxation of a bulk metal in the DFT code (2 atoms): 10 s on 8 vCPUs (AMD EPYC).", "PBEsol relaxation of a clean slab, 2 runs (108 atoms): 20 to 35 s each on one H100.", "search for sites and paths on the learned potential PET-MAD-S v1.6.0 (109 atoms): 869 s on 8 vCPUs (Intel Xeon).", "PBEsol single points that steer the search in the DFT code, 10 runs (109 atoms): 20 to 27 s each on one H100.", "search for sites and paths on the learned potential PET-OMAD-S v1.0.0, corrected to the DFT points so far, 9 runs (109 atoms): 168 to 980 s each on 8 vCPUs (AMD EPYC, Intel Xeon).", "PBEsol points that settle a minimum, and its search for lower states, in the DFT code, 5 runs (109 atoms): 48 to 60 s each on one H100.", "PBEsol points that settle a saddle, and its search for lower states, in the DFT code, 6 runs (109 atoms): 45 to 67 s each on one H100.", "PBEsol single point of a clean slab, with the search for lower states, in the DFT code (108 atoms): 33 s on one H100.", "PBEsol states of a free atom in the DFT code (1 atoms): 30 s on 8 vCPUs (AMD EPYC).", "r²SCAN+rVV10 single point of a clean slab, with the search for lower states, in the DFT code (108 atoms): 89 s on one H100.", "r²SCAN+rVV10 states of a free atom in the DFT code (1 atoms): 242 s on 8 vCPUs (AMD EPYC).", "r²SCAN+rVV10 points that settle a minimum, and its search for lower states, in the DFT code, 3 runs (109 atoms): 151 to 188 s each on one H100.", "r²SCAN+rVV10 points that settle a saddle, and its search for lower states, in the DFT code, 6 runs (109 atoms): 142 to 242 s each on one H100.", "RPBE relaxation of a bulk metal in the DFT code (2 atoms): 9 s on 8 vCPUs (AMD EPYC).", "RPBE relaxation of a clean slab, 2 runs (108 atoms): 68 to 99 s each on one H100.", "RPBE single point of a clean slab, with the search for lower states, in the DFT code (108 atoms): 57 s on one H100.", "RPBE states of a free atom in the DFT code (1 atoms): 49 s on 8 vCPUs (AMD EPYC).", "RPBE points that settle a minimum, and its search for lower states, in the DFT code, 3 runs (109 atoms): 113 to 145 s each on one H100.", "RPBE points that settle a saddle, and its search for lower states, in the DFT code, 9 runs (109 atoms): 128 to 245 s each on one H100.", "RPBE single points that steer the search in the DFT code, 5 runs (109 atoms): 47 to 116 s each on one H100."]}